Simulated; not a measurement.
{"formula": "Ag2CuF4", "space_group": "Cmmm", "property": "surface energy and band edges", "of": {"face": "(2 0 1)", "termination": "F, with Ag2CuF2 at 0.34 Å beneath it as cut"}, "method": {"name": "r²SCAN on a slab, with HSE06 for the band edges that are marked so", "program": "dft", "known_error": "Magnets with a gap are untested, and on ten faces of other crystals ionisation energies were on average 0.8 eV too low in r²SCAN and 0.4 eV off in HSE06, and up to 1.7 and 1.1 too low."}, "notes": ["The slab was started in the crystal's magnetic order, and no other was tried at the face.", "The moments are sizes, for each element's outermost atoms, however deep those lie. Each is within a sphere whose radius is about 0.4 of its atom's shortest bond, so a change in that bond at the face changes the value by that alone.", "The cut breaks 8.7 Ag–F (2.53 Å) and 4.4 Cu–F (2.11 Å) bonds per nm², for the two new faces together.", "The slab's atoms weren't shaken in DFT, so any distortion that orders the orbitals at the face may have been missed. In our tests with a U on six faces whose ions have a choice of orbitals, shaking lowered two surface energies, by 12 and 23%.", "The slab is bare and stoichiometric. A learned potential (PET-OMat) chose its cut and starting positions, from which r²SCAN relaxed it, with its middle held. A reconstruction may have been missed.", "The remaining notes are on the crystal's structure and ground state.", "r²SCAN can choose the wrong magnetic order, or give one to a crystal that really has none."], "caution": "Some of these results are doubtful; see the notes after them.", "values": {"surface_energy_J_per_m2": null, "ionisation_energy_eV": 5.85, "electron_affinity_eV": 4.88, "ionisation_energy_hse06_eV": 6.91, "electron_affinity_hse06_eV": 4.15, "gap_at_face_eV": 0.97, "tensile_surface_stress_averaged_over_directions_N_per_m": 1.1, "outer_atoms_move_out_from_slab_middle_A": {"F": -0.14}, "moment_within_spheres_of_topmost_atoms_μB": {"Cu": 0.74}, "their_moment_within_spheres_in_the_crystal_μB": {"Cu": 0.76}}, "structure": {"cell": {"a": 7.73, "b": 9.195, "c": 3.159}, "sites": [["Ag", "4e", 0.25, 0.25, 0], ["Cu", "2c", 0.5, 0, 0.5], ["F", "4g", 0.3196, 0, 0], ["F", "4j", 0, 0.2955, 0.5]], "relaxed_in": "r²SCAN", "starting_structure": "a calculated one from the Alexandria database", "slab": {"atoms": 112, "thickness_A": 19.6, "surface_cell": {"a": 9.2, "b": 9.98, "gamma": 90.0}}}, "ground_state": {"method": "r²SCAN", "program": "dft", "energy_above_hull_meV_per_atom": 60, "magnetic_order": "antiferromagnetic", "kind_of_order_is_decided_in_this_method": false}, "notes_on_the_results": {"notes": ["Relaxed in a learned potential, the crystal would itself distort in this face's cell. That may have lowered the surface energy by up to 0.13 J/m², so it isn't given as a value. The slab's free planes may have distorted too, so its other values are less sure.", "The face is weakly bound and r²SCAN lacks long-range dispersion forces, so its surface energy may be too low.", "The remaining notes are on the crystal's structure and ground state.", "The crystal lies 60 meV per atom above another structure of this formula, one from our own calculations in space group P2_1/c.", "The magnetic order is undecided, since the lowest states are too close to rank with confidence.", "The gap depends on the order: in r²SCAN and on the same k-points, another state, with a net moment of 1.0 μB per formula unit, has a gap that is 0.11 eV narrower.", "Without a U, the gap in r²SCAN of a compound with moments on an open d shell can be several times too narrow."]}, "run_times": {"this_property": ["The learned potential PET-OMat, first guess at the structure, which DFT may not use (14 atoms): 9 s on 4 vCPUs (AMD EPYC).", "The learned potential PET-OMat, screening and relaxations of candidate slabs, 2 runs (at most 96 atoms): 77 s (1 face) and 4.6 min (12 faces) on 16 vCPUs.", "r²SCAN relaxation in a fixed cell, 4 runs (9 k-points, spin-polarised, cell with vacuum): from 75 s (56 atoms, 6 steps) to 6.2 min (84 atoms, 7 steps) on 16 vCPUs, summing to 13 min.", "r²SCAN single point, 8 runs (spin-polarised): from 20 s (14 atoms, 168 k-points) to 2.5 min (112 atoms, 12 k-points, cell with vacuum) on 16 vCPUs, summing to 11 min.", "r²SCAN single point with band energies, 2 runs (12 k-points, spin-polarised, cell with vacuum): 4.0 min (84 atoms, bands at 17 k-points) and 8.9 min (112 atoms, bands at 12 k-points) on 16 vCPUs (Intel Xeon).", "r²SCAN single point with band energies, 2 runs (14 atoms, bands at 1 k-point, spin-polarised): 22 s (63 k-points) and 32 s (108 k-points) on 4 vCPUs (Intel Xeon).", "HSE06 single point with band energies (14 atoms, 63 k-points, bands at 1 k-point, spin-polarised): 27 s on 16 vCPUs (AMD EPYC).", "HSE06 single point, 2 runs (4 k-points, spin-polarised, cell with vacuum): 4.2 min (70 atoms) and 5.5 min (56 atoms) on 16 vCPUs.", "Together these used 14 vCPU-hours.", "These runs were for 2 cuts of its faces together."]}}